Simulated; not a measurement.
{"formula": "VI2·2H2O", "space_group": "P-1", "property": "electric field gradients and quadrupole couplings", "method": {"name": "r²SCAN+U+rVV10 (U = 1 eV on V)", "program": "dft", "known_error": "In our tests on 74 crystals, none a known magnet or with a U, 83 quadrupole couplings lay typically 10% from the measured ones, but small ones can be far off, and in four salts with nearly degenerate d orbitals Fe's Mössbauer splittings were mostly 1.6 to 3 times too large."}, "notes": ["The gradients are for atoms at rest. Vzz is the tensor's principal value of largest size. A coupling is the size of eQVzz/h, for the isotope's tabulated quadrupole moment Q (Stone, IAEA, INDC(NDS)-0833, 2021). A site's number counts its element's sites in the structure's order.", "Spin–orbit coupling is left out, which can move the gradients at and beside I. In our tests it moved some heavy elements' by next to nothing, and Bi's in Bi₂Se₃ by over half.", "The gradients are those of the magnetic state, whose order, uneven filling of the orbitals or slight distortion can give a site a gradient or an asymmetry that the structure's symmetry forbids. Where it makes a site's atoms differ, the largest is given. An NQR line leaves out the hyperfine field of that order, which would split it.", "Our tests had no ²H. Where water or a CH₃, NH₃ or NH₄ group turns, a measured coupling is an average, and can be far smaller.", "The remaining notes are on the crystal's structure and ground state.", "In our tests on oxides, the gap in r²SCAN with a U missed measured ones by 0.5 eV on average, and was about as often too wide as too narrow.", "r²SCAN+U+rVV10 can choose the wrong magnetic order, or give one to a crystal that really has none."], "caution": "The crystal's structure or ground state is in some doubt; see the notes after the results.", "values": {"sites": {"V": {"Vzz_1e21_V_per_m2": -4.8, "asymmetry": 0.15, "isotope": "51V", "quadrupole_coupling_size_MHz": 6.03, "highest_NQR_line_MHz": 1.29}, "O": {"Vzz_1e21_V_per_m2": -15.3, "asymmetry": 0.66, "isotope": "17O", "quadrupole_coupling_size_MHz": 9.47, "highest_NQR_line_MHz": 2.65}, "H1": {"Vzz_1e21_V_per_m2": 3.92, "asymmetry": 0.12, "isotope": "2H", "quadrupole_coupling_size_MHz": 0.271, "highest_NQR_line_MHz": 0.211}, "H2": {"Vzz_1e21_V_per_m2": 3.82, "asymmetry": 0.13, "isotope": "2H", "quadrupole_coupling_size_MHz": 0.264, "highest_NQR_line_MHz": 0.207}, "I": {"Vzz_1e21_V_per_m2": -13.5, "asymmetry": 0.3, "Vzz_axis": "at 60° to the line to its nearest atom, an H", "isotope": "127I", "quadrupole_coupling_size_MHz": 225, "highest_NQR_line_MHz": 66.2}}}, "structure": {"cell": {"a": 4.129, "b": 5.853, "c": 6.612, "alpha": 99.36, "beta": 104.59, "gamma": 93.05}, "sites": [["V", "1a", 0, 0, 0], ["O", "2i", 0.0608, 0.7183, 0.1685], ["H", "2i", 0.1221, 0.4015, 0.8502], ["H", "2i", 0.1687, 0.7521, 0.3206], ["I", "2i", 0.3781, 0.7732, 0.7278]], "relaxed_in": "r²SCAN+U+rVV10 (U = 1 eV on V)", "starting_structure": "a calculated one from the Alexandria database"}, "ground_state": {"method": "r²SCAN+U+rVV10", "program": "dft", "energy_above_hull_meV_per_atom": 0, "magnetic_order": "antiferromagnetic", "kind_of_order_is_decided_in_this_method": false}, "notes_on_the_results": {"notes": ["By Löwdin's projections, I's p orbital along the axis of Vzz holds 1.91 electrons, and the two across it 1.80 each on average. These counts move charge from anions to cations, so they compare only between sites with like neighbours, and to about 0.03 electron. In our tests an imbalance of under 0.2 electron followed the gradient poorly.", "The remaining notes are on the crystal's structure and ground state.", "The crystal's relaxation began in space group C2/m with 9 atoms in the primitive cell, and didn't keep that symmetry.", "The magnetic order is undecided, since the lowest states are too close to rank with confidence.", "The pattern of the opposed spins is in doubt, since the order that was lowest in rougher runs seems to lack a change of structure by which the ground state gained. The gap depends on the order: in r²SCAN+U+rVV10 and on the same k-points, another state, with a net moment of 3.0 μB per formula unit, has a gap that is 0.11 eV narrower."]}, "run_times": {"this_property": ["r²SCAN+U+rVV10 single point with electric field gradients (18 atoms, 140 k-points, spin-polarised): 31 s on 16 vCPUs (Intel Xeon).", "r²SCAN+U+rVV10 single point (18 atoms, 140 k-points, spin-polarised): 54 s on 16 vCPUs (Intel Xeon).", "Together these used 23 vCPU-minutes."]}}